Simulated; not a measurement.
{"formula": "Sr3ZnO4", "space_group": "Cmmm", "property": "Seebeck coefficient against doping and temperature", "of": {"carriers": "electrons"}, "method": {"name": "Boltzmann equation at a constant relaxation time, on r²SCAN's bands with spin–orbit coupling", "program": "The DFT code and BoltzTraP2 26.3.1", "known_error": "In our only tests with gaps over 1 eV in r²SCAN, on three oxides and TiCoSb, whose gaps reach 2.2 eV, it fell short of all 14 measured coefficients, typically by a third."}, "notes": ["BoltzTraP2 interpolated the bands from 257 k-points that symmetry leaves distinct, and misses further points near the edges by about 4 meV.", "Each mass is that of one parabolic band with as many electrons and the same conductivity or Seebeck coefficient.", "The values without an axis are for grains of all orientations side by side.", "While one sign of carrier conducts, the coefficient depends on how the relaxation time changes with energy, and not on its length. The second set of values has scattering in proportion to the density of states, which in doped crystals missed measurements by more, nearly always falling short, and sometimes had the wrong sign.", "The highest power factor is sought among the dopings of 10¹⁷ to 10²¹ per cm³ that give the coefficient the carriers' own sign, and leave the Fermi level within 0.5 eV of the gap.", "Doping only moves the Fermi level in the static crystal's bands, which is crude at 10²¹ per cm³. Phonon drag and polarons are left out, and whether the crystal can be so doped or so heated isn't calculated.", "The remaining notes are on the crystal's structure and ground state.", "The gap in r²SCAN is typically 20 to 30% too narrow, by our tests."], "caution": "Some of these results are doubtful; see the notes after them.", "values": {"net_doping_per_cm3": [1e+18, 1e+19, 1e+20, 1e+21], "seebeck_coefficient_microvolt_per_K": {"300 K": [-356, -170, -49, null], "600 K": [-447, -253, -94, null], "900 K": [-502, -306, -132, null]}, "seebeck_coefficient_with_scattering_by_density_of_states_microvolt_per_K": {"300 K": [-305, -129, -26, null], "600 K": [-394, -204, -56, null], "900 K": [-446, -251, -84, null]}, "seebeck_coefficient_by_axis_microvolt_per_K": {"a": {"300 K": [-355, -170, -49, null], "600 K": [-446, -253, -94, null], "900 K": [-501, -306, -132, null]}, "b": {"300 K": [-355, -169, -48, null], "600 K": [-444, -251, -91, null], "900 K": [-497, -302, -127, null]}, "c": {"300 K": [-356, -171, -51, null], "600 K": [-448, -255, -97, null], "900 K": [-505, -309, -136, null]}}, "conductivity_over_relaxation_time_1e18_per_ohm_m_s": {"300 K": [0.081, 0.79, 7.1, null], "600 K": [0.077, 0.76, 6.9, null], "900 K": [0.073, 0.72, 6.7, null]}, "conductivity_over_relaxation_time_by_axis_1e18_per_ohm_m_s": {"a": {"300 K": [0.078, 0.77, 6.9, null], "600 K": [0.074, 0.73, 6.7, null], "900 K": [0.07, 0.7, 6.5, null]}, "b": {"300 K": [0.07, 0.69, 6.0, null], "600 K": [0.066, 0.65, 5.8, null], "900 K": [0.062, 0.61, 5.6, null]}, "c": {"300 K": [0.093, 0.92, 8.5, null], "600 K": [0.09, 0.89, 8.3, null], "900 K": [0.086, 0.85, 8.1, null]}}, "fermi_level_above_the_conduction_band_bottom_eV": {"300 K": [-0.04, 0.04, 0.21, null], "600 K": [-0.14, -0.01, 0.2, null], "900 K": [-0.26, -0.07, 0.18, null]}, "conductivity_mass_in_electron_masses": {"300 K": [0.35, 0.36, 0.4, null], "600 K": [0.37, 0.37, 0.41, null], "900 K": [0.39, 0.39, 0.42, null]}, "seebeck_mass_in_electron_masses": {"300 K": [0.34, 0.34, 0.36, null], "600 K": [0.35, 0.35, 0.36, null], "900 K": [0.35, 0.36, 0.37, null]}, "highest_power_factor_over_relaxation_time_1e10_W_per_m_K2_s": {"300 K": 2.4, "600 K": 6.6, "900 K": 12}, "doping_at_that_power_factor_per_cm3": {"300 K": 2e+19, "600 K": 5e+19, "900 K": 9e+19}, "seebeck_coefficient_at_that_power_factor_microvolt_per_K": {"300 K": -136, "600 K": -134, "900 K": -137}, "gap_of_these_bands_eV": 2.52}, "structure": {"cell": {"a": 6.946, "b": 10.49, "c": 3.414}, "sites": [["Sr", "2a", 0, 0, 0], ["Sr", "4f", 0.25, 0.25, 0.5], ["Zn", "2b", 0.5, 0, 0], ["O", "4h", 0.2903, 0, 0.5], ["O", "4i", 0, 0.2312, 0]], "relaxed_in": "r²SCAN", "starting_structure": "a guess, made by putting other elements into a known structure and scaling its cell"}, "ground_state": {"method": "r²SCAN", "program": "dft", "energy_above_hull_meV_per_atom": 192, "magnetic_order": "none"}, "notes_on_the_results": {"notes": ["The bands have a gap of 2.52 eV, against a gap of 2.54 eV without spin–orbit coupling.", "Within 0.3 eV of their bottom, the conduction bands have minima at Γ (one valley).", "A null Seebeck coefficient at one doping is where the Fermi level would lie over 0.5 eV beyond the gap, which wasn't calculated."]}, "run_times": {"this_property": ["r²SCAN+SOC single point with band energies, 3 runs (8 atoms, 80 k-points): from 9 s (bands at 42 k-points) to 19 s (bands at 182 k-points) on 16 vCPUs (AMD EPYC), summing to 39 s.", "BoltzTraP2, band interpolation and Boltzmann transport (8 atoms, 9 bands, 257 irreducible k-points): 9 s on 4 vCPUs (AMD EPYC).", "BoltzTraP2, band interpolation and search for valleys (8 atoms, 9 bands, 257 irreducible k-points): 4 s on 4 vCPUs (AMD EPYC).", "Together these used 11 vCPU-minutes."]}}